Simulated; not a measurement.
{"formula": "In3GaBi2", "space_group": "Pmc2_1", "property": "plasma frequency and Fermi velocity", "method": {"name": "r²SCAN+rVV10", "program": "The DFT code and BoltzTraP2 26.3.1", "known_error": "In our tests on 28 metals, its plasma frequencies missed the measured ones by 13% in the median and were mostly too high, most of all in the magnets Fe and FeSn, at 1.7 and 2.6 times the measured."}, "notes": ["BoltzTraP2 interpolated the bands from 1890 irreducible k-points. The sums over the Fermi surface are at 300 K, without spin–orbit coupling. The plasma frequency is Drude's, unscreened. All electrons are taken to have one mean free path λ, which isn't calculated. Correlations that make electrons heavier are left out."], "caution": "The crystal's structure or ground state is in some doubt; see the notes after the results.", "values": {"plasma_frequency_eV": 5.27, "rms_fermi_velocity_1e5_m_per_s": 9.11, "resistivity_times_mean_free_path_1e-16_ohm_m2": 17.6, "lowest_plasma_frequency_eV": 4.69, "highest_plasma_frequency_eV": 6.23, "resistivity_times_mean_free_path_along_best_axis_1e-16_ohm_m2": 13.9, "resistivity_times_mean_free_path_along_worst_axis_1e-16_ohm_m2": 21.0}, "structure": {"cell": {"a": 5.036, "b": 9.989, "c": 6.575}, "sites": [["In", "2a", 0, 0.0024, 0], ["In", "2a", 0, 0.3473, 0.4676], ["In", "2b", 0.5, 0.1603, 0.8054], ["Ga", "2b", 0.5, 0.4998, 0.2635], ["Bi", "2a", 0, 0.3437, 0.9323], ["Bi", "2b", 0.5, 0.1853, 0.3317]], "relaxed_in": "r²SCAN+rVV10", "starting_structure": "a calculated one from the Alexandria database"}, "ground_state": {"method": "r²SCAN+rVV10", "program": "dft", "energy_above_hull_meV_per_atom": 97, "magnetic_order": "none"}, "notes_on_the_results": {"notes": ["The plasma frequency is 6.23 eV along b, 4.73 along a and 4.69 along c, with a root mean square of 5.27. On their own k-mesh, these sums have 0.35 states per eV and atom at the Fermi level.", "The resistivity times λ is 13.9 × 10⁻¹⁶ Ω m² along b, 19.6 along c and 21.0 along a, with a harmonic mean of 17.6.", "The remaining notes are on the crystal's structure and ground state.", "The crystal's relaxation moved far from the starting structure."]}, "run_times": {"this_property": ["r²SCAN+rVV10 single point with band energies, 9 runs (12 atoms, 140 k-points): from 15 s (bands at 54 k-points) to 1.9 min (bands at 1,890 k-points) on 16 vCPUs (Intel Xeon), summing to 8.8 min.", "BoltzTraP2, band interpolation and Boltzmann transport, 5 runs (12 atoms, 7 bands): from 5 s (54 irreducible k-points) to 13 s (1,890 irreducible k-points) on 4 vCPUs (AMD EPYC), summing to 36 s.", "Together these used 2.4 vCPU-hours."]}}